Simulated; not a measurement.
{"formula": "Cu3PSe2S2", "space_group": "Pmn2_1", "property": "orbital make-up of the electronic states", "method": {"name": "r²SCAN, with Löwdin's projections of the states", "program": "our DFT code", "known_error": "In our tests on 61 crystals, our DFT code and VASP agreed within 0.05 eV on a centre and 1 point on a share nine times in ten, but another choice of orbitals often changes a share by 10 to 60% of itself, and typically moves a centre by 0.1 eV, or by 0.3 for an early metal's d and 0.7 for a metal's p."}, "notes": ["Our DFT code projects the states on free atoms' orbitals, made orthogonal by Löwdin's method, and our own script averages over energy, so counts and shares are approximate.", "A shell's centre is the mean energy of the middle 80% of its filled states, over all its element's atoms, and its marks are the means around their 10% and 90% points. Its count includes its share of the bonds, so a formally empty shell has one too.", "Energies are from the valence-band top, and states are counted down to −12 eV, or −17 for P 3p, Se 4p and S 3p. A shell may have gaps between its marks, so its centre is a mean and needn't be a level. Weight in a distant band can pull a mark far out, and the centre too.", "The shares of the highest filled and the lowest empty state are means over any states that are degenerate with them. Those within 0.3 eV can differ, since a flatter band nearby can outweigh that state.", "The rest of the states lies in shells that aren't named, such as most elements' outer s, or in no orbital, as between the atoms. At the lowest empty state it is so large that the named shells are a poor description. Most metals' empty p shells aren't projected on, so their neighbours' counts and shares take in part of that weight.", "These states are calculated without spin–orbit coupling, which would split Se 4p.", "The remaining notes are on the crystal's structure and ground state.", "r²SCAN puts Cu's and Ag's filled d levels too high, so such a compound's gap is typically 0.6 to 1.1 eV too narrow, and can close."], "structure": {"cell": {"a": 7.371, "b": 6.509, "c": 6.238}, "sites": [["Cu", "2a", 0, 0.1721, 0], ["Cu", "4b", 0.2476, 0.3406, 0.4621], ["P", "2a", 0, 0.8188, 0.492], ["Se", "2a", 0, 0.1435, 0.6127], ["Se", "2a", 0, 0.8241, 0.1311], ["S", "4b", 0.2348, 0.6623, 0.6016]], "relaxed_in": "r²SCAN", "starting_structure": "a calculated one from the Materials Project"}, "values": {"filled_shells": {"Cu 3d": {"electrons_per_atom": 9.8, "centre_eV": -2.28, "lower_mark_eV": -4.1, "upper_mark_eV": -1.1}, "P 3p": {"electrons_per_atom": 2.9, "centre_eV": null, "lower_mark_eV": null, "upper_mark_eV": -2.7}, "Se 4p": {"electrons_per_atom": 4.6, "centre_eV": -3.98, "lower_mark_eV": -7.1, "upper_mark_eV": -0.8}, "S 3p": {"electrons_per_atom": 4.7, "centre_eV": -4.81, "lower_mark_eV": -7.5, "upper_mark_eV": -1.2}}, "shares_within_0.3_eV_of_the_valence_band_top_percent": {"Cu 3d": 41, "Se 4p": 40, "S 3p": 14, "P 3p": 1, "the rest": 4}, "shares_within_0.3_eV_of_the_conduction_band_bottom_percent": {"S 3p": 25, "Se 4p": 23, "Cu 3d": 11, "P 3p": 4, "the rest": 38}, "shares_of_the_highest_filled_state_percent": {"Se 4p": 42, "Cu 3d": 40, "S 3p": 14, "P 3p": 1, "the rest": 3}, "shares_of_the_lowest_empty_state_percent": {"Se 4p": 19, "S 3p": 12, "Cu 3d": 6, "P 3p": 1, "the rest": 62}}, "ground_state": {"method": "r²SCAN", "program": "our DFT code", "energy_above_hull_meV_per_atom": 18, "magnetic_order": "none"}, "notes_on_the_results": {"notes": ["Part of P 3p lies far down, among the s bands, which pull its lower mark down to −14.6 eV, and can pull its centre too, which comes out at −7.75 eV, so neither is given as a value."]}, "run_times": {"this_property": ["Our DFT code, r²SCAN single point with density of states (16 atoms, 100 k-points, 648-point k-mesh for the density of states): 41 s on 16 vCPUs (AMD EPYC)."]}}